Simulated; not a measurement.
{"formula": "Cs3RbMn2Cl8", "space_group": "P-3m1", "property": "magnetic ordering temperature, exchange couplings and magnons", "method": {"name": "r²SCAN+U+rVV10 (U = 1.7 eV on Mn) fit to collinear orders' energies, with a classical Monte Carlo", "program": "The DFT code and UppASD 6.0.2", "known_error": "On oxides and fluorides with a U it was mostly too low, and came within a quarter of the measured ordering temperature for 7 of 9 in our first test but only 1 of 11 in a second, where it gave 0.1 to 2 times the measured one, and it was far too high for a ferromagnetic iodide."}, "notes": ["These values belong to the calculated collinear order, which may well not be the real one, and another order would have others.", "The couplings are from the energies of collinear orders, with the relaxed crystal held. 10 runs were made, in cells of up to 28 atoms. The k-meshes have 9 to 18 points.", "The Curie–Weiss temperature is much rougher than an ordering temperature, and can have the wrong sign where couplings compete.", "With the same couplings, quantum spins S would have mean-field and Curie–Weiss temperatures (S + 1)/S times as large as these classical ones.", "With a U the couplings and magnons may still be too strong. Classical spins order too low, which can hide that in the temperature.", "The remaining notes are on the crystal's structure and ground state.", "In our tests on five chlorides and bromides, the gap in r²SCAN with a U was up to 1.5 eV too narrow.", "r²SCAN+U+rVV10 can choose the wrong magnetic order, or give one to a crystal that really has none."], "caution": "Some of these results are doubtful; see the notes after them.", "values": {"neel_temperature_K": null}, "structure": {"cell": {"a": 7.574, "c": 9.84}, "sites": [["Cs", "1a", 0, 0, 0], ["Cs", "2d", "1/3", "2/3", 0.3829], ["Rb", "1b", 0, 0, 0.5], ["Mn", "2d", "1/3", "2/3", 0.8165], ["Cl", "2d", "1/3", "2/3", 0.0508], ["Cl", "6i", 0.1723, 0.8277, 0.7076]], "relaxed_in": "r²SCAN+U+rVV10 (U = 1.7 eV on Mn)", "starting_structure": "a calculated one from the Alexandria database"}, "ground_state": {"method": "r²SCAN+U+rVV10", "program": "dft", "energy_above_hull_meV_per_atom": 82, "magnetic_order": "antiferromagnetic", "kind_of_order_is_decided_in_this_method": false}, "notes_on_the_results": {"notes": ["The fit is too poor for any of the figures below to be given as a value. Such a misfit comes from couplings of more than two spins, from orbitals that are filled differently in different orders, or from longer couplings than could be fitted.", "They are fitted to E = −Σ J e·e over pairs of unit vectors, so a positive J favours parallel spins. There are 3 couplings, out to 7.6 Å, which take in those of longer bonds. The fit misses the energies by 0.03 meV per spin, where those energies span 0.38 meV per spin. The spins are Mn 5.0 μB, by the orders' net moments.", "The chief couplings in meV, each with the first atom's number of such neighbours and how their spins lie: Mn–Mn −0.05 (3 at 5.67 Å, opposed), −0.05 (6 at 7.57 Å, parallel), −0.04 (3 at 7.61 Å, opposed).", "All of one atom's couplings add up to: Mn 0.00 meV. In such a sum each counts as positive where it favours this order. In the model, parallel spins lie 0.28 meV per spin above this order, with the structure held.", "Cooled in UppASD, the model ends in another collinear order, 0.09 meV per spin below this order. That gain is 99.2% of the cooled state's energy. In that state the Mn–Mn pairs at 5.67 Å that are opposed in this order have a mean cosine of −0.34, and the Mn–Mn pairs at 7.57 Å that are parallel in this order have a mean cosine of −0.34.", "In a classical Monte Carlo (UppASD) the cooled state orders at 0.24 K, against 0.73 K in mean field. That state isn't the collinear order that was calculated. In one direction its order has next to no stiffness, since its layers or chains are hardly coupled or since couplings cancel, and a lone layer or chain of such spins never quite orders. So the Monte Carlo's figure is only an estimate: the temperature at which the order spreads across the finite sample that was simulated, or across one of its layers. Whether and where the real crystal orders would depend on its anisotropy and on quantum fluctuations, which are left out. The Curie–Weiss temperature is −2.2 K for these classical spins.", "The remaining notes are on the crystal's structure and ground state.", "The magnetic order is undecided, since the lowest states are too close to rank with confidence.", "The gap depends on the order: in r²SCAN+U+rVV10 and on the same k-points, another state, with a net moment of 10.0 μB per formula unit, has a gap that is 0.06 eV narrower."]}, "run_times": {"this_property": ["r²SCAN+U+rVV10 single point, 5 runs (spin-polarised): from 26 s (14 atoms, 18 k-points) to 53 s (28 atoms, 9 k-points) on 4 vCPUs (Intel Xeon), summing to 3.2 min.", "r²SCAN+U+rVV10 single point, 5 runs (28 atoms, 12 k-points, spin-polarised): 16 to 21 s each on 16 vCPUs (Intel Xeon), summing to 89 s.", "UppASD, classical Heisenberg Monte Carlo temperature scan with the model's ground state (2 spins and 12 couplings per cell, supercells of some thousands of spins): 82 s on 16 vCPUs (AMD EPYC).", "Together these used 58 vCPU-minutes."]}}